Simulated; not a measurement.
{"material": "amorphous SiO₂/largely crystalline HfO₂ with an oxide layer of 50% Ba and 50% Nb", "family": "dipole layers between amorphous silica and largely crystalline hafnia", "design": {"dopant": "Ba", "codopant": "Nb", "share": 50}, "added_cations_1e14_per_cm2": {"Ba": 3.63, "Nb": 3.63}, "method": "Learned potentials made this structure. NEP89 quenched the two films, and PET-MAD relaxed them, and then, with every mass set to 25 u, melted the middle of the stack at 5000 K, held it at 3200 K for 4.5 ps, cooled it to 1400 K in 9 ps and then to 100 K, and relaxed it. r²SCAN at 500 eV (PAW, Γ point, dipole correction) then relaxed it for up to 12 steps, towards 0.12 eV/Å. Atoms tagged 0 stayed where the potentials put them, and those tagged 2 moved as one body. The undoped stacks' and crystalline oxides' values were calculated beforehand in the DFT code, with the same PAW files. A threshold shift is the vacuum step of a blank, which is the same stack with a layer of HfO₂, less this stack's.", "check_against_measurements": "This method missed its check: for six elements, differences between mean shifts were 0.32 V off, where 0.25 was allowed and predicting no change gives 0.44. That supports a large change's direction, and not its size. The other quantities are unchecked. No measured shift was compared for Ba. No measured shift was compared for Nb.", "limits": "There is no silicon channel, gate metal or fixed charge, and the layer was put at the interface by hand. The potentials have no explicit long-range electrostatics. PET-MAD's energies favour large dipoles more than r²SCAN's do, so it probably exaggerates differences between layers. The slab's free faces can set its gap. The melt's height is fixed by an assumed volume for each oxide, which the added thickness mostly repeats.", "note": "This is one small glass. Its step scatters from glass to glass by 0.6 to 1.2 V, depending on the layer, so only the mean of many is a prediction. A state's shares are as the DFT code divides it among the atoms, and another division would give other shares.", "zero_of_the_shifts": "The blank only adds HfO₂ to HfO₂, which should shift nothing, yet its vacuum step lies 0.26 ± 0.05 V from that of the stack with no layer, for an unknown cause. So the zero of these shifts is unsure by about that much, and those from the blank were mostly more negative than the measured ones.", "threshold_shift_of_all_cells_V": {"mean": -0.804, "standard_error": 0.074, "cells": 128, "mean_from_the_stack_with_no_layer": -0.539}, "r2SCAN": {"vacuum_step_hafnia_less_silica_eV": -0.801, "slab_gap_eV": 3.968, "highest_filled_state_shares": {"Si": 0.0, "O": 0.95, "Hf": 0.05, "Ba": 0.0, "Nb": 0.0}, "lowest_empty_state_shares": {"Si": 0.0, "O": 0.39, "Hf": 0.06, "Ba": 0.04, "Nb": 0.52}, "threshold_shift_V": -0.994, "largest_force_left_eV_per_angstrom": 0.107, "dopants": {"Ba": {"effective_coordination_number": 5.04, "oxygen_bond_angstrom": 2.729, "share_of_its_oxygens_on_Si": 0.32, "share_of_its_oxygens_on_Hf": 0.45}, "Nb": {"effective_coordination_number": 4.09, "oxygen_bond_angstrom": 1.876, "share_of_its_oxygens_on_Si": 0.12, "share_of_its_oxygens_on_Hf": 0.5}}, "Si_O_Si_bridges": 46, "oxygens_on_one_Si": 4, "O_O_bonds": 0}, "structure_from_the_learned_potentials": {"cell_angstrom": [10.5, 10.5, 30.0], "elements": "Si O O Si O O Si O O O O O O O O O O O Si Si O Si O O O O Si Si O O Si O O Si Si O Si O Si Si O O O O Si Si O O O O O O O Si Si O O O Si Si Si O O Si O O O Si O O O Si O O O O Hf O O O O Hf O O O O Hf O O O O O O Hf O Hf O O Hf O O O O Hf Hf Hf Hf Hf O Hf Hf Hf Hf O Hf Hf Hf O Hf O O O O Hf O Hf O O O O O O O O O O Hf O O Hf O Hf O O O Ba Ba O Nb O O O O O Nb O O Nb O O Ba Ba O O O Nb", "tags": "0010011010001101100100001001101110110010011110000110110111001001011101011112112111121122221212222122122211212111212211221112211122121222112221121111111111111111111111", "positions_angstrom": [[9.808, 4.388, 6.175], [6.827, 3.411, 7.969], [10.398, 5.159, 14.54], [0.954, 9.727, 6.623], [6.502, 7.398, 5.627], [4.984, 6.787, 10.071], [3.02, 4.502, 9.338], [2.878, 5.903, 8.531], [8.696, 7.381, 9.966], [0.759, 0.532, 5.637], [5.803, 4.938, 6.179], [9.678, 7.114, 7.631], [5.639, 5.504, 12.521], [4.238, 1.052, 11.722], [9.866, 4.404, 7.79], [3.027, 8.314, 9.445], [9.572, 1.205, 11.987], [4.779, 7.23, 7.464], [6.358, 0.833, 6.611], [8.538, 0.099, 11.313], [8.28, 4.0, 5.781], [10.03, 7.358, 6.067], [0.396, 3.266, 5.682], [7.738, 0.859, 7.509], [6.185, 4.535, 10.257], [0.888, 8.255, 5.941], [6.811, 3.658, 6.373], [10.024, 6.842, 10.786], [2.078, 10.011, 11.261], [4.859, 0.7, 7.327], [0.075, 4.157, 9.201], [3.284, 7.874, 12.12], [3.538, 4.794, 10.884], [3.263, 0.778, 7.761], [5.813, 3.388, 9.189], [0.045, 5.539, 10.011], [3.914, 7.117, 8.807], [10.159, 9.804, 7.645], [5.784, 1.586, 11.464], [6.037, 6.415, 6.822], [4.265, 3.652, 8.788], [10.417, 3.653, 12.526], [5.929, 1.958, 9.906], [1.643, 3.735, 9.125], [5.048, 5.436, 10.989], [0.844, 1.93, 6.488], [7.196, 6.24, 7.981], [6.655, 10.052, 5.63], [10.175, 5.834, 5.501], [1.624, 1.993, 11.395], [9.644, 6.308, 12.299], [2.39, 1.992, 7.051], [0.789, 7.846, 10.95], [2.775, 0.924, 10.928], [7.415, 8.677, 6.024], [8.765, 9.19, 11.979], [9.922, 2.98, 10.101], [3.14, 0.995, 9.359], [9.21, 0.554, 8.156], [8.287, 7.394, 8.399], [0.034, 2.411, 11.502], [6.299, 2.237, 5.766], [8.869, 8.301, 5.38], [2.356, 8.415, 10.965], [10.222, 1.77, 7.687], [8.015, 4.561, 13.326], [6.914, 0.433, 11.698], [6.42, 4.184, 13.284], [7.6, 8.695, 7.666], [8.873, 0.275, 9.717], [2.43, 9.941, 7.291], [9.603, 4.892, 13.16], [6.2, 2.886, 20.778], [6.237, 4.583, 17.194], [9.72, 5.623, 20.938], [6.231, 9.142, 24.609], [6.28, 4.305, 19.232], [2.807, 8.127, 20.641], [2.732, 9.145, 24.611], [5.165, 2.646, 18.475], [7.904, 9.129, 14.922], [0.94, 7.07, 20.508], [6.272, 0.368, 20.968], [4.477, 6.739, 22.607], [2.674, 0.393, 20.921], [0.888, 5.77, 18.937], [4.475, 2.741, 24.183], [9.729, 6.703, 24.568], [0.979, 9.464, 22.798], [2.729, 3.89, 24.62], [9.695, 0.826, 15.018], [6.226, 1.448, 24.554], [0.933, 8.469, 18.982], [2.729, 0.079, 23.078], [0.971, 1.493, 22.598], [6.231, 0.08, 23.081], [4.475, 1.489, 22.597], [2.886, 9.893, 17.039], [9.73, 0.083, 23.084], [9.731, 9.147, 24.616], [2.174, 4.663, 16.919], [4.48, 9.462, 22.792], [7.979, 1.492, 22.602], [4.481, 7.995, 24.188], [0.997, 1.808, 20.458], [9.724, 9.61, 19.236], [0.976, 2.741, 24.188], [2.51, 4.51, 19.029], [6.224, 3.89, 24.611], [9.656, 4.378, 19.275], [7.943, 7.033, 20.527], [8.013, 1.82, 20.529], [7.982, 7.996, 24.188], [6.2, 5.618, 20.952], [6.227, 5.33, 23.087], [2.728, 5.331, 23.093], [4.432, 6.84, 20.455], [0.841, 3.171, 18.823], [0.98, 7.997, 24.193], [9.727, 1.451, 24.558], [7.974, 0.43, 19.076], [2.891, 2.867, 20.236], [9.45, 9.876, 17.211], [9.729, 5.333, 23.094], [7.982, 6.741, 22.606], [2.609, 9.634, 19.251], [9.795, 0.381, 20.904], [6.089, 8.108, 20.548], [7.98, 4.215, 22.801], [7.983, 9.464, 22.795], [2.609, 5.594, 20.891], [2.729, 6.702, 24.564], [7.923, 5.702, 19.045], [2.725, 1.448, 24.549], [0.978, 4.217, 22.806], [6.232, 6.7, 24.558], [6.397, 9.675, 19.281], [8.01, 8.361, 18.914], [4.474, 4.212, 22.796], [7.977, 2.744, 24.188], [9.726, 3.892, 24.62], [4.575, 1.686, 20.385], [4.731, 7.987, 15.335], [0.975, 6.744, 22.61], [9.605, 4.87, 17.169], [7.642, 6.784, 16.69], [5.654, 8.406, 12.912], [0.476, 7.321, 16.172], [0.592, 5.553, 16.326], [3.966, 2.31, 16.028], [6.118, 2.85, 12.404], [1.018, 0.488, 18.917], [9.775, 2.917, 20.785], [4.398, 5.316, 19.088], [8.306, 0.112, 15.947], [5.878, 3.945, 14.741], [8.035, 3.174, 18.987], [5.607, 2.888, 16.461], [4.283, 7.959, 18.47], [4.504, 0.06, 19.126], [1.453, 1.664, 16.562], [10.419, 8.913, 13.783], [9.686, 8.152, 20.764], [6.197, 9.594, 17.175], [6.95, 1.563, 16.144], [4.471, 8.909, 16.861]]}, "structure_after_r2SCAN": {"cell_angstrom": [10.5, 10.5, 30.0], "elements": "Si O O Si O O Si O O O O O O O O O O O Si Si O Si O O O O Si Si O O Si O O Si Si O Si O Si Si O O O O Si Si O O O O O O O Si Si O O O Si Si Si O O Si O O O Si O O O Si O O O O Hf O O O O Hf O O O O Hf O O O O O O Hf O Hf O O Hf O O O O Hf Hf Hf Hf Hf O Hf Hf Hf Hf O Hf Hf Hf O Hf O O O O Hf O Hf O O O O O O O O O O Hf O O Hf O Hf O O O Ba Ba O Nb O O O O O Nb O O Nb O O Ba Ba O O O Nb", "tags": "0010011010001101100100001001101110110010011110000110110111001001011101011112112111121122221212222122122211212111212211221112211122121222112221121111111111111111111111", "positions_angstrom": [[9.808, 4.388, 6.175], [6.827, 3.411, 7.969], [10.12, 5.146, 14.649], [0.954, 9.727, 6.623], [6.502, 7.398, 5.627], [4.992, 6.839, 10.038], [3.022, 4.508, 9.34], [2.878, 5.903, 8.531], [8.652, 7.387, 9.97], [0.759, 0.532, 5.637], [5.803, 4.938, 6.179], [9.678, 7.114, 7.631], [5.627, 5.63, 12.474], [4.25, 1.029, 11.722], [9.866, 4.404, 7.79], [3.002, 8.326, 9.393], [9.609, 1.244, 12.001], [4.779, 7.23, 7.464], [6.358, 0.833, 6.611], [8.539, 0.162, 11.315], [8.28, 4.0, 5.781], [10.03, 7.358, 6.067], [0.396, 3.266, 5.682], [7.738, 0.859, 7.509], [6.179, 4.588, 10.244], [0.888, 8.255, 5.941], [6.811, 3.658, 6.373], [9.989, 6.872, 10.793], [2.134, 9.994, 11.28], [4.859, 0.7, 7.327], [0.077, 4.195, 9.21], [3.153, 7.704, 12.001], [3.551, 4.82, 10.869], [3.263, 0.778, 7.761], [5.815, 3.426, 9.195], [0.035, 5.58, 9.998], [3.914, 7.117, 8.807], [10.159, 9.804, 7.645], [5.774, 1.657, 11.495], [6.037, 6.415, 6.822], [4.265, 3.652, 8.788], [10.466, 3.694, 12.581], [5.918, 2.01, 9.935], [1.64, 3.75, 9.129], [5.042, 5.508, 10.967], [0.844, 1.93, 6.488], [7.196, 6.24, 7.981], [6.655, 10.052, 5.63], [10.175, 5.834, 5.501], [1.638, 1.994, 11.41], [9.664, 6.314, 12.298], [2.39, 1.992, 7.051], [0.701, 7.934, 10.813], [2.781, 0.918, 10.927], [7.415, 8.677, 6.024], [8.788, 9.268, 11.994], [9.931, 3.026, 10.13], [3.138, 0.997, 9.357], [9.21, 0.554, 8.156], [8.287, 7.394, 8.399], [0.058, 2.469, 11.524], [6.299, 2.237, 5.766], [8.869, 8.301, 5.38], [2.276, 8.39, 10.895], [10.222, 1.77, 7.687], [7.972, 4.518, 13.136], [6.947, 0.552, 11.713], [6.364, 4.313, 13.236], [7.6, 8.695, 7.666], [8.874, 0.319, 9.72], [2.43, 9.941, 7.291], [9.544, 4.915, 13.154], [5.3, 3.6, 20.626], [5.342, 5.275, 17.041], [8.842, 6.334, 20.749], [5.325, 9.878, 24.434], [5.386, 5.013, 19.082], [1.87, 8.847, 20.532], [1.827, 9.881, 24.436], [4.337, 3.259, 18.325], [7.09, 9.766, 14.696], [0.031, 7.759, 20.323], [5.394, 1.071, 20.763], [3.572, 7.475, 22.431], [1.77, 1.085, 20.733], [-0.002, 6.45, 18.678], [3.57, 3.477, 24.008], [8.823, 7.439, 24.393], [0.073, 10.2, 22.622], [1.823, 4.626, 24.445], [9.072, 1.405, 14.958], [5.321, 2.184, 24.378], [0.04, 9.128, 18.793], [1.824, 0.815, 22.902], [0.066, 2.229, 22.423], [5.325, 0.816, 22.906], [3.569, 2.225, 22.422], [1.984, 10.627, 16.79], [8.825, 0.819, 22.908], [8.825, 9.883, 24.44], [1.496, 5.251, 16.883], [3.574, 10.198, 22.617], [7.074, 2.228, 22.426], [3.575, 8.731, 24.012], [0.095, 2.474, 20.275], [8.849, 10.286, 19.078], [0.071, 3.477, 24.013], [1.657, 5.179, 18.946], [5.318, 4.626, 24.435], [8.758, 5.037, 19.123], [7.032, 7.727, 20.362], [7.112, 2.506, 20.347], [7.076, 8.732, 24.013], [5.321, 6.355, 20.787], [5.322, 6.066, 22.912], [1.822, 6.067, 22.918], [3.502, 7.576, 20.288], [-0.036, 3.86, 18.69], [0.074, 8.733, 24.018], [8.822, 2.187, 24.383], [7.129, 1.116, 18.865], [2.022, 3.533, 20.086], [8.558, 10.259, 17.027], [8.824, 6.069, 22.919], [7.077, 7.477, 22.43], [1.703, 10.302, 19.079], [8.899, 1.091, 20.733], [5.138, 8.814, 20.282], [7.074, 4.951, 22.625], [7.078, 10.2, 22.62], [1.674, 6.311, 20.72], [1.824, 7.438, 24.389], [7.047, 6.384, 18.886], [1.819, 2.184, 24.373], [0.073, 4.953, 22.63], [5.327, 7.436, 24.383], [5.536, 10.379, 19.051], [7.129, 9.044, 18.788], [3.569, 4.948, 22.62], [7.072, 3.48, 24.012], [8.821, 4.628, 24.445], [3.707, 2.353, 20.199], [3.636, 8.634, 15.111], [0.07, 7.48, 22.435], [8.725, 5.448, 17.005], [6.974, 7.512, 16.569], [5.211, 8.704, 12.952], [-0.422, 7.751, 15.835], [-0.16, 6.055, 16.364], [3.397, 3.044, 15.694], [5.958, 2.923, 12.468], [0.108, 1.163, 18.719], [8.868, 3.61, 20.619], [3.524, 5.997, 18.983], [7.594, 0.69, 15.755], [5.834, 4.309, 14.711], [7.13, 3.856, 18.814], [4.98, 3.496, 16.357], [3.088, 8.579, 18.291], [3.609, 0.696, 18.928], [0.836, 2.514, 16.312], [10.185, 9.54, 13.983], [8.801, 8.861, 20.604], [5.253, 10.005, 17.021], [6.238, 2.028, 16.16], [3.475, 9.494, 16.676]]}, "run_times": ["melt and quench of 2 cells with the learned potential PET-MAD, 64 runs (166 atoms): 2,887 to 5,037 s each on 4 vCPUs (AMD EPYC, Intel Xeon).", "r²SCAN relaxation, 128 runs (166 atoms): 111 to 1,310 s each on 16 vCPUs (AMD EPYC, Intel Xeon).", "HSE06 single point, 4 runs (166 atoms): 377 to 458 s each on 16 vCPUs (AMD EPYC)."]}